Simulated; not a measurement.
{"formula": "MgS", "space_group": "F-43m", "property": "point defect", "of": {"defect": "F on S's site"}, "method": {"name": "HSE06 supercell at one k-point, with the atoms held where r²SCAN left them after a search in PBEsol, and corrected for its size", "program": "VASP 6.6.1, with our DFT code for the band gap and the permittivities, and pydefect 0.10.1 for the correction", "known_error": "Twenty donors' levels were 0.13 eV from measured ones on average, but the eight deeper than 0.1 eV were 0.3 off and the worst 1.2."}, "notes": ["The remaining notes are on the crystal's structure and ground state.", "The gap in r²SCAN is typically 20 to 30% too narrow, by our tests."], "caution": "Some of these results are doubtful; see the notes after them.", "structure": {"cell": {"a": 5.663}, "sites": [["Mg", "4a", 0, 0, 0], ["S", "4c", 0.25, 0.25, 0.25]], "relaxed_in": "r²SCAN", "starting_structure": "a calculated one from the Open Quantum Materials Database"}, "values": {"host_band_gap_eV": 4.53, "stable_charges": [1, 0, -1], "transition_levels": [{"charges": "+1/0", "above_valence_band_eV": 3.62, "below_conduction_band_eV": 0.91}, {"charges": "0/-1", "above_valence_band_eV": 3.73, "below_conduction_band_eV": 0.8}]}, "ground_state": {"method": "r²SCAN", "program": "our DFT code", "energy_above_hull_meV_per_atom": 31, "magnetic_order": "none"}, "notes_on_the_results": {"notes": ["Charges from +1 to −3 were calculated, in a supercell of 54 atoms whose images lie 12.0 Å apart. There, at one mean-value k-point, away from Γ, VASP relaxed 19 defect structures with PBEsol, and then, with r²SCAN, the best at each charge that the defect held. A relaxation stops, often at its first step in the second functional, once it is predicted to gain under 4 meV more in the first or 8 meV in the second, and that gain is counted. One that runs out of steps may have up to 50 meV left. The size correction (after Kumagai and Oba) uses a static permittivity of 6.2.", "VASP then ran HSE06 on three of the defect's structures and on the perfect cell, with the atoms held. Those are the states that were stable in r²SCAN or might become so, and the hybrid hasn't tested any other charge. The valence-band top is the perfect cell's highest level, moved by r²SCAN's step from its k-point to the true top, and the gap of 4.5 eV is HSE06's by our DFT code.", "As the Fermi level rises through the gap, the defect's charge goes from +1 to 0, then −1. (+1/0) lies 3.62 eV above the valence-band top and 0.91 eV below the conduction-band bottom. (0/−1) lies 3.73 eV above the valence-band top and 0.80 eV below the conduction-band bottom.", "Counting from the valence-band top, the study from r²SCAN's energies, in the same gap, has (+1/0) at 3.59 eV; (0/−1) at 3.77 eV.", "At a charge of +1, it has 3 Mg at 2.16 Å, where S had 4 Mg at 2.45 Å (of which 1 Mg is now 3.64 Å away), and lies 0.5 Å off the site. At a charge of 0, with one unpaired electron and 36% of the atoms' spin on one Mg and one F, it has 3 Mg at 2.10 Å, where S had 4 Mg at 2.45 Å (of which 1 Mg is now 3.32 Å away), and lies 0.8 Å off the site. At a charge of −1, it has 3 Mg at 1.99 to 2.29 Å, where S had 4 Mg at 2.45 Å (of which 2 Mg are now 4.00 to 4.08 Å away), and lies 2.4 Å off the site.", "At a charge of −1 it has moved so far that it is really an interstitial beside a vacancy. Only the nearest neighbours are listed, so longer bonds may be left out.", "The charge 0 is stable by only 0.05 eV, which is within this method's error, so it may not be stable at all. HSE06 often makes so wide a gap too narrow, by a few tenths of an eV or, in the widest, by over 2 eV, so levels may lie further from one edge or both than is given, and one just inside the true gap may be missed.", "The remaining notes are on the crystal's structure and ground state.", "The crystal lies 31 meV per atom above another structure of this formula, a measured one (COD 9008672) in space group Fm-3m."]}, "run_times": {"this_property": ["Our DFT code, r²SCAN single point (2 atoms, 6×6×6 k-mesh): 3 s on 4 vCPUs (Intel Xeon Platinum 8488C).", "Our DFT code, HSE06 single point with band energies (2 atoms, 5×5×5 k-mesh, bands at 2 k-points): 6 s on 16 vCPUs (AMD EPYC).", "Our DFT code, r²SCAN single point with band energies (2 atoms, 7×7×7 k-mesh, bands at 4 k-points): 3 s on 4 vCPUs (AMD EPYC 9R45).", "Our DFT code, r²SCAN DFPT Γ-point phonons, permittivity and Born charges with their ground state (2 atoms, 6×6×6 k-mesh, further k-points of its own for the field's response): 6 s on 4 vCPUs (Intel Xeon 6975P-C).", "pydefect, finite-size charge corrections, 21 runs: 2 s each on 4 vCPUs (AMD EPYC), summing to 42 s.", "Its runs, timed or not, include those on the perfect crystal, and the semilocal search for the defect's structures."]}}